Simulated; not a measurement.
{"formula": "YOF", "space_group": "P4/nmm", "property": "orbital make-up of the electronic states", "method": {"name": "r²SCAN, with Löwdin's projections of the states", "program": "our DFT code", "known_error": "In our tests on 61 crystals, our DFT code and VASP agreed within 0.05 eV on a centre and 1 point on a share nine times in ten, but another choice of orbitals often changes a share by 10 to 60% of itself, and typically moves a centre by 0.1 eV, or by 0.3 for an early metal's d and 0.7 for a metal's p."}, "notes": ["Our DFT code projects the states on free atoms' orbitals, made orthogonal by Löwdin's method, and our own script averages over energy, so counts and shares are approximate.", "A shell's centre is the mean energy of the middle 80% of its filled states, over all its element's atoms, and its marks are the means around their 10% and 90% points. Its count includes its share of the bonds, so a formally empty shell has one too.", "What a shell has below the lowest energy that is counted, as in the 2s bands of N, O and F, is left out, so its count can be short.", "Energies are from the valence-band top, and states are counted down to −12 eV. A shell may have gaps between its marks, so its centre is a mean and needn't be a level. Weight in a distant band can pull a mark far out, and the centre too.", "The shares of the highest filled and the lowest empty state are means over any states that are degenerate with them. Those within 0.3 eV can differ, since a flatter band nearby can outweigh that state.", "The rest of the states lies in shells that aren't named, such as most elements' outer s, or in no orbital, as between the atoms. At the lowest empty state it is so large that the named shells are a poor description. Most metals' empty p shells aren't projected on, so their neighbours' counts and shares take in part of that weight.", "The d shell of Y is wide enough to take in part of the neighbours' states, so its weight in the filled states can be too high.", "The remaining notes are on the crystal's structure and ground state.", "A real form can lie above another if it is made at high pressure or temperature. DFT can also misrank two forms, as r²SCAN puts rutile above anatase, and hcp Co above bcc.", "The gap in r²SCAN is typically 20 to 30% too narrow, by our tests."], "structure": {"origin_choice": 2, "cell": {"a": 3.833, "c": 5.45}, "sites": [["Y", "2c", 0.25, 0.25, 0.2113], ["O", "2a", 0.75, 0.25, 0], ["F", "2b", 0.75, 0.25, 0.5]], "relaxed_in": "r²SCAN", "starting_structure": "a calculated one from the Materials Project"}, "values": {"filled_shells": {"Y 4d": {"electrons_per_atom": 1.1, "centre_eV": -2.66, "lower_mark_eV": -4.8, "upper_mark_eV": -0.8}, "O 2p": {"electrons_per_atom": 4.9, "centre_eV": -1.42, "lower_mark_eV": -2.7, "upper_mark_eV": -0.3}, "F 2p": {"electrons_per_atom": 5.6, "centre_eV": -4.15, "lower_mark_eV": -5.0, "upper_mark_eV": -2.9}}, "shares_within_0.3_eV_of_the_valence_band_top_percent": {"O 2p": 90, "Y 4d": 6, "F 2p": 1, "the rest": 2}, "shares_within_0.3_eV_of_the_conduction_band_bottom_percent": {"Y 4d": 76, "O 2p": 10, "F 2p": 5, "the rest": 9}, "shares_of_the_highest_filled_state_percent": {"O 2p": 92, "Y 4d": 5, "F 2p": 1, "the rest": 2}, "shares_of_the_lowest_empty_state_percent": {"Y 4d": 7, "the rest": 93}}, "ground_state": {"method": "r²SCAN", "program": "our DFT code", "energy_above_hull_meV_per_atom": 17, "magnetic_order": "none"}, "notes_on_the_results": {"notes": ["The remaining notes are on the crystal's structure and ground state.", "The crystal lies 17 meV per atom above another structure of this formula, a measured one (COD 2106385) in space group R-3m."]}, "run_times": {"this_property": ["Our DFT code, r²SCAN single point with density of states (6 atoms, 245 k-points, 2,250-point k-mesh for the density of states): 12 s on 4 vCPUs (AMD EPYC)."]}}